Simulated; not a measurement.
{"formula": "Au2GeSb", "space_group": "Pmmn", "property": "Mössbauer parameters", "of": {"nucleus": "197Au"}, "method": {"name": "r²SCAN", "program": "dft", "known_error": "Those of linear gold(I) were 11 to 38% too small, and those of square-planar gold(III) up to 1.9 mm/s off, most of all where the measured one is near zero."}, "notes": ["Spin–orbit coupling is left out, which can move the gradients at and beside Au and Sb. In our tests it moved some heavy elements' by next to nothing, and Bi's in Bi₂Se₃ by over half."], "structure": {"origin_choice": 2, "cell": {"a": 4.202, "b": 5.577, "c": 7.409}, "sites": [["Au", "4e", 0.25, 0.5027, 0.2282], ["Ge", "2a", 0.25, 0.25, 0.9183], ["Sb", "2b", 0.25, 0.75, 0.5863]], "relaxed_in": "r²SCAN", "starting_structure": "a calculated one from the Alexandria database"}, "values": {"sites": {"Au": {"isomer_shift_mm_per_s": null, "quadrupole_splitting_mm_per_s": -0.87, "Vzz_1e21_V_per_m2": -7.89, "asymmetry": 0.49, "Vzz_axis": "along b (towards a neighbouring Au)"}}}, "ground_state": {"method": "r²SCAN", "program": "dft", "energy_above_hull_meV_per_atom": 112, "magnetic_order": "none"}, "notes_on_the_results": {"notes": ["The parameters are for atoms at rest. Velocities are for the γ ray of 77.3 keV. The splitting has the sign of eQVzz, for the ground level's tabulated quadrupole moment Q of +547 mb (Stone, IAEA, INDC(NDS)-0833, 2021).", "At Au the isomer shift comes out as +1.92 mm/s.", "By Löwdin's projections in the DFT code, Au's d orbitals hold 9.60 electrons, and dxy + dx²−y² − (dxz + dyz)/2 − dz² is 0.00, with z along the axis of Vzz. These counts move charge from anions to cations, so they compare only between sites with like neighbours, and to about 0.03 electron. A positive imbalance makes Vzz more positive, but uneven p orbitals, which aren't counted, often outweigh it.", "The isomer shift is against a source in Pt, from the density at the nucleus by a straight line that is fitted to the measured shifts of 12 sites. It misses those by nearly a fifth of their range, so the shift isn't given as a value."]}, "run_times": {"this_property": ["r²SCAN single point with electric field gradients (8 atoms, 2,288 k-points): 1.7 min on 4 vCPUs (Intel Xeon).", "r²SCAN single point with electric field gradients on a coarser k-mesh as a check (8 atoms, 1,056 k-points): 29 s on 4 vCPUs (Intel Xeon).", "r²SCAN single point (8 atoms, 540 k-points): 36 s on 4 vCPUs (AMD EPYC).", "Together these used 11 vCPU-minutes."]}}